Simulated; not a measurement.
{"formula": "Y4RhZn2Al", "space_group": "R-3m", "property": "surface energy and work function", "of": {"face": "(1 0 -1 1)", "termination": "half a plane of Al, with Y at 0.55 Å beneath it as cut"}, "method": {"name": "r²SCAN on a slab", "program": "dft", "known_error": "In our r²SCAN tests, work functions were 0.2 eV too low on average and up to 0.7 (37 faces of 16 crystals), and five elements' mean surface energies within 21% of measurement; compounds' are untested."}, "notes": ["The surface stress is rough: in our test on one face of a metal, it went from 0.8 to 1.9 N/m with the mesh and the thickness.", "The cut leaves half of one plane on each side, and a face that ends in a whole plane can have very different values.", "The cut breaks 14.5 Y–Zn (2.98 to 3.16 Å), 9.7 Y–Al (3.11 to 3.16 Å), 9.7 Y–Y (3.42 to 3.52 Å) and 4.8 Y–Rh (3.03 Å) bonds per nm², for the two new faces together.", "The slab is bare and stoichiometric. A learned potential (PET-OMat) chose its cut and starting positions, from which r²SCAN relaxed it. A reconstruction may have been missed, and no other thickness was tried."], "values": {"surface_energy_J_per_m2": 1.31, "work_function_eV": 3.39, "tensile_surface_stress_averaged_over_directions_N_per_m": 1.0, "outer_atoms_move_out_from_slab_middle_A": {"Al": -0.26}}, "structure": {"cell": {"a": 5.004, "c": 24.413}, "sites": [["Y", "6c", 0, 0, 0.1193], ["Y", "6c", 0, 0, 0.3706], ["Rh", "3a", 0, 0, 0], ["Zn", "6c", 0, 0, 0.2439], ["Al", "3b", 0, 0, 0.5]], "relaxed_in": "r²SCAN", "starting_structure": "a calculated one from the Alexandria database", "slab": {"atoms": 48, "thickness_A": 12.8, "surface_cell": {"a": 5.0, "b": 16.53, "gamma": 90.0}}}, "ground_state": {"method": "r²SCAN", "program": "dft", "energy_above_hull_meV_per_atom": 28, "magnetic_order": "none"}, "notes_on_the_results": {"notes": ["Another cut of this face gives 1.34 J/m², as the mean of its two sides."]}, "run_times": {"this_property": ["The learned potential PET-OMat, first guess at the structure, which DFT may not use (8 atoms): 9 s on 4 vCPUs (AMD EPYC).", "The learned potential PET-OMat, screening and relaxations of candidate slabs, 4 runs (at most 112 atoms): from 23 s (1 face) to 3.6 min (14 faces) on 16 vCPUs, summing to 5.2 min.", "r²SCAN relaxation in a fixed cell, 5 runs (cell with vacuum, 5 steps): from 25 s (16 atoms, 64 k-points) to 93 s (24 atoms, 64 k-points) on 16 vCPUs (Intel Xeon), summing to 5.6 min.", "r²SCAN single point, 9 runs: from 17 s (16 atoms, 121 k-points, cell with vacuum) to 1.8 min (48 atoms, 44 k-points, cell with vacuum) on 16 vCPUs (Intel Xeon), summing to 9.1 min.", "r²SCAN single point (8 atoms, 968 k-points): 48 s on 4 vCPUs (Intel Xeon).", "Together these used 5.4 vCPU-hours.", "These runs were for 5 cuts of its faces together."]}}